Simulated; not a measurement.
{"material": "amorphous SiO₂/largely crystalline HfO₂ with an oxide layer of 75% Dy and 25% Sr", "family": "dipole layers between amorphous silica and largely crystalline hafnia", "design": {"dopant": "Dy", "codopant": "Sr", "share": 25}, "added_cations_1e14_per_cm2": {"Dy": 5.44, "Sr": 1.81}, "method": "Learned potentials made this structure. NEP89 quenched the two films, and PET-MAD relaxed them, and then, with every mass set to 25 u, melted the middle of the stack at 5000 K, held it at 3200 K for 4.5 ps, cooled it to 1400 K in 9 ps and then to 100 K, and relaxed it. r²SCAN in our DFT code at 500 eV (PAW, Γ point, dipole correction) then relaxed it for up to 12 steps, towards 0.12 eV/Å. Atoms tagged 0 stayed where the potentials put them, and those tagged 2 moved as one body. The undoped stacks' and crystalline oxides' values were calculated beforehand in our DFT code, with the same PAW files. A threshold shift is the vacuum step of a blank, which is the same stack with a layer of HfO₂, less this stack's. The learned potential is poor for open 4f shells, so it melted Y in place of Dy, and only the DFT relaxation tells the two apart. There Dy is trivalent, with its 4f electrons held in the core, so their levels are left out of the gap.", "check_against_measurements": "This method missed its check: for six elements, differences between mean shifts were 0.32 V off, where 0.25 was allowed and predicting no change gives 0.44. That supports a large change's direction, and not its size. The other quantities are unchecked. Measured with Dy alone, in other stacks: about −0.25 V from a 1 nm cap, of which an unknown share reached the interface (Van Elshocht et al., Journal of Vacuum Science and Technology B 27, 209, 2009). Measured with Sr alone, in other stacks: the most negative of five caps of unknown dose (Kirsch et al., Applied Physics Letters, 2008), whose shifts were 0.25 to 0.6 V in size (Sivasubramani et al., VLSI Symposium 2007).", "limits": "There is no silicon channel, gate metal or fixed charge, and the layer was put at the interface by hand. The potentials have no explicit long-range electrostatics. PET-MAD's energies favour large dipoles more than r²SCAN's do, so it probably exaggerates differences between layers. The slab's free faces can set its gap. The melt's height is fixed by an assumed volume for each oxide, which the added thickness mostly repeats.", "note": "This is one small glass. Its step scatters from glass to glass by 0.6 to 1.2 V, depending on the layer, so only the mean of many is a prediction. A state's shares are as our DFT code divides it among the atoms, and another division would give other shares.", "caution": "Some of these results are doubtful; see the notes after them.", "zero_of_the_shifts": "The blank only adds HfO₂ to HfO₂, which should shift nothing, yet its vacuum step lies 0.26 ± 0.05 V from that of the stack with no layer, for an unknown cause. So the zero of these shifts is unsure by about that much, and those from the blank were mostly more negative than the measured ones.", "threshold_shift_of_all_cells_V": {"mean": -0.654, "standard_error": 0.077, "cells": 128, "mean_from_the_stack_with_no_layer": -0.39}, "r2SCAN": {"vacuum_step_hafnia_less_silica_eV": -0.852, "slab_gap_eV": 4.186, "highest_filled_state_shares": {"O": 0.96, "Si": 0.0, "Hf": 0.04, "Dy": 0.0, "Sr": 0.0}, "lowest_empty_state_shares": {"O": 0.54, "Si": 0.05, "Hf": 0.31, "Dy": 0.06, "Sr": 0.04}, "threshold_shift_V": -0.707, "largest_force_left_eV_per_angstrom": 0.616, "dopants": {"Dy": {"effective_coordination_number": 5.61, "oxygen_bond_angstrom": 2.298, "share_of_its_oxygens_on_Si": 0.52, "share_of_its_oxygens_on_Hf": 0.52}, "Sr": {"effective_coordination_number": 6.46, "oxygen_bond_angstrom": 2.61, "share_of_its_oxygens_on_Si": 0.71, "share_of_its_oxygens_on_Hf": 0.43}}, "Si_O_Si_bridges": 40, "oxygens_on_one_Si": 16, "O_O_bonds": 0}, "structure_from_the_learned_potentials": {"cell_angstrom": [10.5, 10.5, 29.0], "elements": "O O Si O O O O Si Si O O Si O O O Si O O Si Si Si O O Si O O O Si O O Si Si O O O O O Si Si O O O Si Si O O Si O O Si O O O O O O O O O Si O Si Si O O O O Si Si O O Si O Hf O Hf O Hf Hf O O Hf Hf O O O O Hf O O O O O O O Hf O Hf O Hf O Hf O O Hf O O Hf O O O Hf O Hf O O O O O Hf O O O Hf O O O O Hf Hf O Hf Hf Hf O O O Hf O O O O O Hf O Dy Dy Dy O Dy Dy O O O Sr O Sr O Dy O O O O", "tags": "0111010001010011100100100000110011000100101011101110101000011010111101111122111211212222112221121111121221112222222211111211121212211212222112221111111111111111111", "positions_angstrom": [[2.293, 9.936, 7.108], [6.844, 0.333, 10.568], [6.687, 8.307, 13.723], [1.411, 5.645, 11.543], [10.026, 10.475, 7.313], [9.575, 10.316, 15.856], [7.614, 9.796, 6.004], [3.198, 8.731, 6.513], [0.568, 2.601, 8.581], [4.527, 0.358, 12.578], [9.346, 1.275, 5.216], [3.788, 10.16, 11.333], [1.461, 1.271, 8.589], [9.196, 4.045, 5.348], [4.559, 5.92, 15.579], [5.294, 5.357, 9.214], [7.31, 6.96, 14.353], [6.15, 9.936, 8.16], [1.002, 10.329, 8.007], [6.75, 3.662, 11.404], [3.392, 6.002, 7.39], [3.493, 7.612, 7.666], [3.271, 3.657, 15.45], [0.441, 7.893, 5.713], [5.853, 1.203, 6.198], [0.282, 7.858, 7.355], [1.754, 5.787, 7.456], [6.083, 5.442, 6.655], [0.135, 3.199, 11.793], [2.775, 3.471, 11.902], [0.398, 6.431, 8.165], [9.341, 2.633, 6.137], [6.158, 4.215, 9.997], [10.117, 0.568, 11.397], [2.081, 8.043, 5.441], [0.166, 2.857, 7.039], [4.703, 9.292, 6.032], [1.498, 4.033, 11.161], [6.062, 10.117, 6.543], [10.09, 9.16, 5.132], [2.188, 5.778, 16.769], [6.029, 2.026, 8.659], [4.94, 7.331, 11.648], [9.2, 10.286, 5.908], [0.8, 9.532, 9.424], [1.303, 3.754, 9.519], [0.748, 9.883, 10.991], [9.614, 5.577, 7.569], [5.691, 2.808, 12.305], [3.536, 4.974, 16.419], [9.701, 2.304, 9.435], [6.267, 6.156, 8.098], [6.338, 8.074, 12.132], [4.55, 5.86, 6.188], [2.17, 0.031, 11.535], [10.116, 6.56, 5.201], [7.469, 5.895, 5.882], [5.995, 3.833, 6.659], [8.076, 2.392, 7.116], [5.851, 0.518, 9.336], [4.325, 0.206, 9.904], [9.087, 5.544, 5.993], [9.64, 2.135, 11.025], [3.85, 4.76, 8.359], [0.637, 8.401, 11.7], [9.542, 6.413, 12.22], [4.946, 6.533, 10.254], [0.272, 6.816, 11.31], [6.465, 2.39, 7.141], [7.013, 4.91, 12.372], [0.126, 6.724, 9.697], [8.201, 0.181, 15.082], [10.454, 1.511, 19.631], [8.075, 0.766, 19.442], [4.568, 0.459, 21.859], [8.06, 1.721, 23.438], [3.023, 2.008, 19.152], [4.956, 9.926, 16.193], [2.666, 2.09, 17.027], [6.306, 2.872, 23.866], [6.791, 0.39, 15.885], [5.895, 8.442, 18.902], [9.806, 4.307, 22.335], [6.767, 4.238, 15.23], [4.567, 5.709, 21.853], [9.813, 0.43, 23.812], [1.057, 0.464, 21.854], [4.562, 6.968, 23.435], [1.038, 3.299, 17.66], [5.879, 8.2, 16.927], [9.816, 8.122, 23.864], [8.063, 8.437, 22.051], [4.565, 8.436, 22.046], [6.224, 9.876, 20.294], [8.475, 1.905, 17.741], [4.561, 1.721, 23.438], [4.337, 4.355, 17.742], [4.482, 5.15, 19.689], [8.857, 7.346, 16.649], [8.218, 5.259, 19.555], [4.622, 9.953, 18.23], [1.058, 1.722, 23.436], [4.591, 6.99, 19.212], [1.057, 3.188, 22.045], [1.059, 6.972, 23.431], [2.868, 9.882, 20.251], [0.55, 8.825, 18.019], [1.032, 9.732, 16.206], [6.317, 0.431, 23.809], [4.56, 3.183, 22.043], [2.809, 5.679, 23.797], [9.813, 9.559, 22.338], [8.056, 5.714, 21.854], [2.808, 4.302, 22.332], [8.057, 3.187, 22.047], [1.052, 5.712, 21.851], [4.52, 1.488, 16.512], [7.502, 4.641, 17.838], [6.246, 1.721, 19.192], [1.021, 3.23, 19.646], [2.686, 4.392, 20.213], [2.81, 8.119, 23.863], [7.5, 7.15, 19.231], [4.49, 0.732, 19.772], [9.801, 4.122, 20.192], [6.311, 5.679, 23.811], [9.704, 9.534, 20.137], [6.31, 8.121, 23.868], [1.041, 10.306, 19.554], [6.316, 9.554, 22.34], [8.068, 0.464, 21.856], [0.192, 6.267, 16.642], [9.157, 8.186, 18.476], [6.309, 4.306, 22.337], [9.959, 6.239, 18.625], [9.808, 2.873, 23.864], [2.81, 0.43, 23.805], [8.062, 6.969, 23.439], [2.809, 2.871, 23.863], [5.343, 8.823, 14.445], [1.716, 0.422, 17.731], [1.062, 8.439, 22.041], [9.807, 5.68, 23.807], [2.813, 9.555, 22.338], [9.952, 4.755, 15.528], [6.818, 6.249, 16.435], [8.626, 5.315, 13.728], [6.709, 0.865, 12.549], [4.458, 6.337, 12.808], [6.484, 2.692, 17.09], [5.144, 4.528, 13.79], [6.316, 4.538, 20.21], [1.309, 1.48, 15.521], [8.473, 1.62, 14.371], [3.041, 7.586, 14.335], [0.856, 7.82, 15.495], [2.654, 1.763, 13.454], [3.0, 9.678, 15.577], [9.936, 2.51, 16.164], [7.787, 9.685, 18.31], [8.091, 2.611, 11.444], [7.756, 9.608, 13.833], [3.832, 8.531, 11.494]]}, "structure_after_r2SCAN": {"cell_angstrom": [10.5, 10.5, 29.0], "elements": "O O Si O O O O Si Si O O Si O O O Si O O Si Si Si O O Si O O O Si O O Si Si O O O O O Si Si O O O Si Si O O Si O O Si O O O O O O O O O Si O Si Si O O O O Si Si O O Si O Hf O Hf O Hf Hf O O Hf Hf O O O O Hf O O O O O O O Hf O Hf O Hf O Hf O O Hf O O Hf O O O Hf O Hf O O O O O Hf O O O Hf O O O O Hf Hf O Hf Hf Hf O O O Hf O O O O O Hf O Dy Dy Dy O Dy Dy O O O Sr O Sr O Dy O O O O", "tags": "0111010001010011100100100000110011000100101011101110101000011010111101111122111211212222112221121111121221112222222211111211121212211212222112221111111111111111111", "positions_angstrom": [[2.293, 9.936, 7.108], [6.706, 0.254, 10.58], [5.509, 8.049, 13.656], [0.949, 5.503, 11.756], [10.026, 10.475, 7.313], [8.165, 9.535, 16.119], [7.614, 9.796, 6.004], [3.198, 8.731, 6.513], [0.568, 2.601, 8.581], [4.132, 0.344, 12.48], [9.346, 1.275, 5.216], [3.482, 10.256, 11.135], [1.461, 1.271, 8.589], [9.196, 4.045, 5.348], [3.228, 5.36, 15.038], [5.281, 5.348, 9.181], [5.907, 6.582, 14.204], [6.15, 9.936, 8.16], [1.002, 10.329, 8.007], [6.734, 3.641, 11.428], [3.392, 6.002, 7.39], [3.493, 7.612, 7.666], [1.677, 3.203, 15.476], [0.441, 7.893, 5.713], [5.853, 1.203, 6.198], [0.282, 7.858, 7.355], [1.754, 5.787, 7.456], [6.083, 5.442, 6.655], [0.13, 2.873, 11.816], [2.61, 3.51, 12.128], [0.398, 6.431, 8.165], [9.341, 2.633, 6.137], [6.206, 4.329, 10.028], [9.831, 0.393, 11.314], [2.081, 8.043, 5.441], [0.166, 2.857, 7.039], [4.703, 9.292, 6.032], [1.323, 3.944, 11.284], [6.062, 10.117, 6.543], [10.09, 9.16, 5.132], [1.144, 5.479, 16.694], [6.029, 2.026, 8.659], [4.316, 7.366, 11.344], [9.2, 10.286, 5.908], [0.712, 9.477, 9.367], [1.256, 3.736, 9.615], [0.536, 9.806, 10.924], [9.614, 5.577, 7.569], [5.532, 2.75, 12.038], [2.334, 4.546, 16.118], [9.685, 2.266, 9.404], [6.267, 6.156, 8.098], [5.649, 8.014, 12.035], [4.55, 5.86, 6.188], [1.876, 0.134, 11.391], [10.116, 6.56, 5.201], [7.469, 5.895, 5.882], [5.995, 3.833, 6.659], [8.076, 2.392, 7.116], [5.774, 0.526, 9.324], [4.186, 0.36, 9.795], [9.087, 5.544, 5.993], [9.506, 1.995, 10.976], [3.85, 4.76, 8.359], [0.49, 8.332, 11.681], [9.098, 6.608, 12.063], [4.707, 6.558, 10.032], [-0.038, 6.767, 11.29], [6.465, 2.39, 7.141], [6.898, 4.78, 12.537], [0.135, 6.671, 9.696], [6.961, -0.276, 15.277], [9.187, 0.966, 19.32], [6.757, 0.309, 19.104], [3.202, -0.035, 21.535], [6.694, 1.227, 23.114], [1.73, 1.544, 18.83], [3.596, 9.524, 15.865], [1.247, 1.582, 16.805], [4.94, 2.378, 23.543], [5.449, 0.067, 15.785], [4.495, 7.976, 18.517], [8.44, 3.813, 22.012], [5.333, 3.663, 15.126], [3.202, 5.215, 21.53], [8.447, -0.064, 23.488], [-0.309, -0.03, 21.531], [3.196, 6.474, 23.111], [-0.292, 2.891, 17.466], [4.442, 7.711, 16.534], [8.45, 7.628, 23.541], [6.698, 7.943, 21.728], [3.199, 7.942, 21.723], [4.786, 9.323, 19.99], [7.167, 1.421, 17.468], [3.195, 1.227, 23.114], [3.351, 4.069, 17.366], [3.142, 4.721, 19.384], [7.616, 6.765, 16.144], [6.928, 4.871, 19.22], [3.27, 9.54, 17.883], [-0.308, 1.228, 23.113], [3.214, 6.56, 18.952], [-0.309, 2.694, 21.721], [-0.307, 6.478, 23.108], [1.523, 9.376, 19.938], [-0.67, 8.085, 17.609], [-0.246, 9.259, 15.885], [4.951, -0.063, 23.486], [3.194, 2.689, 21.719], [1.444, 5.185, 23.473], [8.447, 9.065, 22.015], [6.69, 5.22, 21.531], [1.443, 3.808, 22.009], [6.692, 2.694, 21.723], [-0.314, 5.218, 21.528], [3.058, 1.059, 16.036], [6.423, 4.072, 17.53], [4.915, 1.229, 18.941], [-0.321, 2.706, 19.43], [1.358, 3.897, 19.888], [1.444, 7.625, 23.539], [6.109, 6.666, 18.575], [3.174, 0.239, 19.482], [8.461, 3.651, 19.869], [4.945, 5.185, 23.487], [8.302, 9.019, 19.688], [4.944, 7.627, 23.545], [-0.305, 9.698, 19.242], [4.95, 9.06, 22.017], [6.702, -0.03, 21.532], [-0.799, 5.954, 16.616], [7.745, 7.84, 17.854], [4.943, 3.812, 22.014], [8.584, 5.917, 18.388], [8.442, 2.379, 23.541], [1.444, -0.064, 23.482], [6.696, 6.475, 23.115], [1.443, 2.377, 23.539], [4.059, 8.571, 14.103], [0.422, -0.2, 17.479], [-0.304, 7.945, 21.717], [8.441, 5.186, 23.483], [1.447, 9.061, 22.014], [8.983, 4.549, 15.352], [5.453, 5.665, 16.224], [8.129, 6.054, 13.902], [6.25, 0.764, 12.542], [3.642, 6.346, 12.37], [5.122, 2.27, 16.812], [4.51, 4.477, 13.224], [4.983, 4.136, 19.865], [-0.138, 0.979, 15.343], [7.495, 1.085, 14.531], [1.917, 7.121, 13.909], [-0.47, 7.299, 15.044], [1.861, 1.54, 13.558], [1.671, 9.218, 15.195], [8.603, 2.428, 15.997], [6.3, 9.253, 17.993], [8.03, 2.569, 11.415], [6.669, 9.188, 13.993], [3.38, 8.64, 10.973]]}, "notes_on_the_results": {"known_limit": "Where our DFT code holds a lanthanide's 4f shell in the core, it uses pslibrary's PAW files with an added f projector. That projector was set by agreement with VASP, so a repeat in VASP isn't wholly independent. "}, "run_times": ["melt and quench of 2 cells with the learned potential PET-MAD, 64 runs (163 atoms): 3,008 to 5,317 s each on 4 vCPUs (AMD EPYC, Intel Xeon).", "r²SCAN relaxation in our DFT code, 128 runs (163 atoms): 132 to 800 s each on 16 vCPUs (AMD EPYC, Intel Xeon).", "HSE06 single point in our DFT code, 4 runs (163 atoms): 485 to 1,202 s each on 16 vCPUs (AMD EPYC, Intel Xeon)."]}